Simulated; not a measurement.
{"material": "amorphous Ga₆₄Sn₂₈Hf₈ oxide", "family": "amorphous oxide semiconductors", "design": {"base": "Ga", "second": "Hf", "second_percent": 8, "third": "Sn", "third_percent": 28, "fourth": null, "fourth_percent": 0}, "nominal_atomic_percent": {"Ga": 23.88, "Hf": 2.99, "O": 62.69, "Sn": 10.45}, "method": "One cell of this glass, which learned potentials quenched from the melt and DFT then relaxed. One cell's values scatter about the glass's. Springs kept the hot anions from pairing. So fast a quench leaves more disorder than a real glass has, and the composition may really crystallise or unmix. VASP then calculated the cells in r²SCAN+rVV10 at one k-point, without spin. A cell counts as relaxed if no force is over 0.15 eV/Å. A learned potential proposes how the ions follow a strain or a field, and directions in which it slides are pinned. That can leave one cell's modulus a fifth too high. The moduli are Voigt's averages, an upper bound. Neighbours are counted within 1.32 times the cation's usual distance to its three nearest anions, and their means are over the cations. The mean bond length averages each kind of bond's median. The formation energy is from the elements' crystals and molecules, whose runs had their own cutoff and k-meshes, with no correction. The electrons' responses are plain r²SCAN's. The spectrum is of independent electrons on a finer mesh, with the empty bands raised by HSE06's shift. Tauc's line is fitted where α is 30,000 to 200,000 per cm, and no gap is given where it ends well below the cells' lowest transitions. The index is at 633 nm, from ε∞ in a finite field, with that spectrum's dispersion.", "check_against_measurements": {"summary": "Against measurements on dense films and bulk glasses of oxides and oxynitrides, this method's mean error, and its root-mean-square error in a change, were: density 1% low and 5% (45 cases); Young's modulus 18% low and 21% (29 cases); index 1% high and 3% (34 cases); dielectric constant κ 3% low and 37% (76 cases); Tauc gap 13% low and 23% (31 cases, and 1 with no value). Over amorphous materials of all sorts, they were 1% high and 2% for 50 bond lengths, and 1% high and 13% for 53 coordination numbers. No formation energy or thermal conductivity was compared.", "properties": {"density": {"bar": "met", "least_change_taken_as_resolved": "12%"}, "Young's modulus": {"bar": "missed, with an error in a change of 21% (23% among films), against a bar of 11% and 64% for predicting no change", "least_change_taken_as_resolved": "26%"}, "refractive index": {"bar": "missed, with an error in a change of 4.1% among films, against a bar of 3.5% and 19% for predicting no change", "least_change_taken_as_resolved": "7%"}, "dielectric constant κ": {"bar": "missed, with an error in a change of 37% (45% among films), against a bar of 15% and 90% for predicting no change", "least_change_taken_as_resolved": "57%"}, "mean bond length": {"bar": "missed, with an error in a change of 2.7% among films, against a bar of 2% and 22% for predicting no change", "least_change_taken_as_resolved": "4%"}, "mean coordination number": {"bar": "missed, with an error in a change of 13% (15% among films), against a bar of 10% and 69% for predicting no change", "least_change_taken_as_resolved": "17%"}}}, "atoms_in_the_cell": {"Ga": 24, "Hf": 3, "O": 62, "Sn": 10}, "density_g_per_cm3": 6.196, "youngs_modulus_gpa": 131.655, "mean_coordination": 5.27, "mean_bond_length_angstrom": 1.986, "formation_energy_ev_per_atom": -2.066, "static_dielectric_constant": 13.655, "refractive_index": 1.979, "tauc_gap_ev": 3.089, "bulk_modulus_gpa": 105.419, "shear_modulus_gpa": 50.956, "electronic_dielectric_constant": 3.785, "hse06_gap_between_levels_at_gamma_ev": 2.882, "failures": [], "structure_from_the_learned_potential": {"cubic_cell_side_angstrom": 10.572, "positions_angstrom": {"Ga": [[8.556, 3.231, 3.008], [3.197, 6.191, 3.682], [5.388, 3.06, 7.153], [0.261, 8.654, 3.52], [10.404, 5.076, 7.954], [4.562, 6.005, 8.925], [2.229, 4.167, 9.71], [7.347, 0.791, 9.035], [5.801, 5.046, 1.984], [0.834, 5.758, 1.217], [2.999, 0.584, 7.056], [4.047, 7.9, 6.583], [2.871, 8.304, 1.445], [8.351, 3.125, 6.092], [8.582, 6.694, 2.695], [7.483, 5.991, 7.898], [0.481, 2.332, 7.199], [4.524, 9.191, 9.517], [7.289, 8.111, 5.49], [5.146, 10.433, 2.137], [1.573, 7.684, 9.267], [2.456, 0.855, 9.862], [9.09, 10.443, 5.892], [8.268, 10.461, 3.01]], "Hf": [[5.759, 2.35, 3.897], [7.535, 3.809, 9.961], [2.854, 4.244, 6.119]], "O": [[6.067, 1.559, 1.849], [9.715, 1.577, 5.847], [6.422, 2.49, 8.689], [10.042, 5.496, 2.496], [2.319, 7.977, 7.537], [2.153, 4.69, 4.02], [0.477, 7.179, 0.164], [3.261, 6.387, 5.586], [4.433, 3.498, 2.608], [6.334, 5.6, 9.237], [2.383, 6.573, 2.059], [7.7, 9.743, 4.895], [7.92, 7.625, 7.232], [0.822, 5.478, 6.235], [7.79, 1.643, 3.632], [1.236, 2.997, 5.569], [3.746, 2.287, 6.666], [8.612, 8.425, 10.201], [10.369, 7.079, 4.532], [7.179, 4.817, 6.506], [3.961, 9.033, 2.745], [1.513, 1.222, 8.164], [1.452, 4.034, 8.064], [9.58, 3.455, 7.437], [6.34, 9.996, 9.828], [1.767, 0.346, 5.658], [9.182, 0.274, 1.353], [4.013, 9.684, 6.065], [8.571, 3.528, 1.153], [3.928, 0.501, 0.767], [7.22, 6.419, 1.451], [3.234, 2.686, 10.037], [1.216, 9.101, 1.989], [10.179, 9.064, 6.499], [4.987, 6.158, 3.229], [4.853, 0.609, 3.917], [9.109, 4.043, 4.639], [6.883, 4.211, 3.333], [4.304, 4.627, 7.649], [3.742, 0.103, 8.699], [0.329, 9.327, 9.289], [8.637, 1.988, 9.777], [0.003, 6.958, 8.076], [2.893, 5.899, 9.736], [8.327, 10.433, 7.741], [10.03, 10.328, 3.999], [9.28, 8.364, 2.337], [0.823, 4.097, 0.363], [10.373, 2.574, 2.789], [7.699, 6.709, 4.315], [1.884, 8.439, 4.517], [0.937, 0.854, 0.314], [4.995, 7.969, 0.369], [4.781, 4.003, 5.143], [5.783, 4.019, 0.452], [2.217, 0.933, 3.132], [8.778, 5.192, 9.029], [5.673, 7.301, 5.756], [4.806, 7.744, 8.282], [6.794, 9.504, 2.215], [2.739, 8.783, 10.256], [6.671, 2.352, 5.902]], "Sn": [[9.295, 8.688, 8.289], [3.109, 10.116, 4.282], [10.332, 9.276, 0.647], [0.22, 5.028, 4.358], [6.103, 5.516, 4.876], [0.711, 1.455, 4.257], [10.071, 2.105, 0.761], [6.888, 8.324, 0.591], [0.959, 7.567, 6.172], [4.522, 2.431, 0.952]]}}, "structure_relaxed_by_dft": {"cubic_cell_side_angstrom": 10.555, "positions_angstrom": {"Ga": [[8.537, 3.23, 3.0], [3.18, 6.225, 3.69], [5.37, 3.059, 7.159], [0.27, 8.637, 3.506], [10.386, 5.066, 7.954], [4.558, 6.009, 8.939], [2.237, 4.157, 9.681], [7.331, 0.796, 9.025], [5.76, 5.034, 1.983], [0.838, 5.745, 1.207], [2.991, 0.572, 7.039], [4.042, 7.886, 6.576], [2.893, 8.287, 1.42], [8.329, 3.107, 6.088], [8.576, 6.675, 2.689], [7.476, 5.983, 7.895], [0.473, 2.321, 7.187], [4.528, 9.186, 9.495], [7.283, 8.101, 5.477], [5.154, 10.415, 2.138], [1.57, 7.677, 9.247], [2.459, 0.831, 9.848], [9.072, 10.431, 5.877], [8.255, 10.44, 3.001]], "Hf": [[5.75, 2.348, 3.912], [7.511, 3.818, 9.953], [2.851, 4.232, 6.108]], "O": [[6.068, 1.564, 1.849], [9.698, 1.582, 5.836], [6.412, 2.493, 8.688], [10.032, 5.474, 2.491], [2.313, 7.993, 7.52], [2.15, 4.701, 4.012], [0.466, 7.176, 0.164], [3.261, 6.362, 5.608], [4.414, 3.493, 2.616], [6.336, 5.612, 9.256], [2.393, 6.554, 2.031], [7.684, 9.735, 4.863], [7.907, 7.62, 7.222], [0.819, 5.47, 6.229], [7.776, 1.64, 3.641], [1.227, 2.999, 5.541], [3.721, 2.288, 6.642], [8.591, 8.412, 10.184], [10.356, 7.062, 4.518], [7.156, 4.801, 6.508], [3.968, 9.008, 2.743], [1.505, 1.202, 8.153], [1.46, 4.014, 8.035], [9.555, 3.453, 7.432], [6.328, 9.968, 9.821], [1.751, 0.323, 5.634], [9.168, 0.286, 1.347], [4.014, 9.673, 6.056], [8.547, 3.531, 1.147], [3.928, 0.482, 0.764], [7.207, 6.389, 1.447], [3.227, 2.671, 10.024], [1.232, 9.09, 1.98], [10.164, 9.051, 6.484], [4.976, 6.163, 3.234], [4.854, 0.605, 3.924], [9.086, 4.04, 4.636], [6.86, 4.201, 3.331], [4.287, 4.617, 7.667], [3.769, 0.124, 8.673], [0.321, 9.329, 9.272], [8.633, 1.997, 9.754], [0.001, 6.954, 8.063], [2.863, 5.91, 9.718], [8.297, 10.416, 7.719], [10.032, 10.314, 3.988], [9.267, 8.356, 2.332], [0.813, 4.076, 0.345], [10.361, 2.574, 2.779], [7.701, 6.689, 4.314], [1.916, 8.391, 4.497], [0.937, 0.848, 0.325], [4.964, 7.921, 0.371], [4.777, 4.002, 5.143], [5.745, 4.01, 0.439], [2.246, 0.957, 3.127], [8.775, 5.189, 9.034], [5.662, 7.294, 5.743], [4.812, 7.739, 8.272], [6.788, 9.468, 2.206], [2.732, 8.809, 10.22], [6.646, 2.331, 5.903]], "Sn": [[9.275, 8.682, 8.278], [3.116, 10.097, 4.268], [10.317, 9.27, 0.648], [0.22, 5.005, 4.357], [6.096, 5.513, 4.871], [0.719, 1.453, 4.238], [10.061, 2.113, 0.751], [6.866, 8.28, 0.589], [0.957, 7.553, 6.161], [4.505, 2.418, 0.962]]}}, "run_times": ["melt and quench on the learned potential PET-MAD-S 1.6 (with VASP's single points, to correct its pressure), 5 runs (99 to 102 atoms): 2,095 to 5,019 s each on 16 vCPUs (AMD EPYC, Intel Xeon).", "r²SCAN+rVV10 relaxation in VASP, 6 runs (99 to 102 atoms): 752 to 3,078 s each on 16 vCPUs (AMD EPYC, Intel Xeon).", "r²SCAN response to a field in VASP, 4 runs (99 to 102 atoms): 1,623 to 2,803 s each on 16 vCPUs (AMD EPYC, Intel Xeon).", "r²SCAN+rVV10 force constants in VASP, 4 runs (99 to 102 atoms): 1,640 to 2,325 s each on 16 vCPUs (AMD EPYC, Intel Xeon).", "r²SCAN+rVV10 elastic constants in VASP, 6 runs (99 to 102 atoms): 2,255 to 3,085 s each on 16 vCPUs (AMD EPYC, Intel Xeon).", "HSE06 levels in VASP, 4 runs (99 to 102 atoms): 358 to 703 s each on 16 vCPUs (AMD EPYC, Intel Xeon).", "r²SCAN optical spectrum in VASP, 4 runs (99 to 102 atoms): 1,313 to 2,394 s each on 16 vCPUs (AMD EPYC, Intel Xeon).", "melt and quench on the learned potential PET-MAD-S 1.6 (102 atoms): 4,648 s on 4 vCPUs (Intel Xeon)."]}